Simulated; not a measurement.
{"formula": "La2Ag3ZnIn4", "space_group": "P-4m2", "property": "electric field gradients and quadrupole couplings", "method": {"name": "r²SCAN", "program": "dft", "known_error": "In our tests on 74 crystals, 83 quadrupole couplings of various elements lay typically 10% from the measured ones, and within 25% four times in five, though small ones can be far off."}, "notes": ["The gradients are for atoms at rest. Vzz is the tensor's principal value of largest size. A coupling is the size of eQVzz/h, for the isotope's tabulated quadrupole moment Q (Stone, IAEA, INDC(NDS)-0833, 2021). A site's number counts its element's sites in the structure's order.", "Spin–orbit coupling is left out, which can move the gradients at and beside In. In our tests it moved some heavy elements' by next to nothing, and Bi's in Bi₂Se₃ by over half."], "structure": {"cell": {"a": 4.597, "c": 11.428}, "sites": [["La", "2g", 0, 0.5, 0.2403], ["Ag", "1a", 0, 0, 0], ["Ag", "2g", 0, 0.5, 0.6386], ["Zn", "1b", 0.5, 0.5, 0], ["In", "1c", 0.5, 0.5, 0.5], ["In", "1d", 0, 0, 0.5], ["In", "2g", 0, 0.5, 0.8714]], "relaxed_in": "r²SCAN", "starting_structure": "a calculated one from the Alexandria database"}, "values": {"sites": {"La": {"Vzz_1e21_V_per_m2": 5.62, "asymmetry": 0.3, "isotope": "139La", "quadrupole_coupling_size_MHz": 28.0, "highest_NQR_line_MHz": 5.95}, "Ag1": {"Vzz_1e21_V_per_m2": -3.3, "asymmetry": 0.0}, "Ag2": {"Vzz_1e21_V_per_m2": null}, "Zn": {"Vzz_1e21_V_per_m2": -2.4, "asymmetry": 0.0, "isotope": "67Zn", "quadrupole_coupling_size_MHz": 7.08, "highest_NQR_line_MHz": 2.12}, "In1": {"Vzz_1e21_V_per_m2": -7.71, "asymmetry": 0.0, "Vzz_axis": "along c", "isotope": "115In", "quadrupole_coupling_size_MHz": 144, "highest_NQR_line_MHz": 24.0}, "In2": {"Vzz_1e21_V_per_m2": -7.02, "asymmetry": 0.0, "Vzz_axis": "along c", "isotope": "115In", "quadrupole_coupling_size_MHz": 131, "highest_NQR_line_MHz": 21.8}, "In3": {"Vzz_1e21_V_per_m2": 2.63, "asymmetry": 0.17, "Vzz_axis": "along c (towards a neighbouring Ag)", "isotope": "115In", "quadrupole_coupling_size_MHz": 49.0, "highest_NQR_line_MHz": 8.16}}}, "ground_state": {"method": "r²SCAN", "program": "dft", "energy_above_hull_meV_per_atom": 25, "magnetic_order": "none"}, "notes_on_the_results": {"notes": ["In 10²¹ V/m², Vzz comes out as +0.19 (asymmetry 0.27) at Ag2. That isn't given as a value, since it changes much with the k-points.", "By Löwdin's projections, In1's p orbital along the axis of Vzz holds 0.93 electrons, and the two across it 0.73 each on average; In2's p orbital along the axis of Vzz holds 0.93 electrons, and the two across it 0.74 each on average; In3's p orbital along the axis of Vzz holds 0.90 electrons, and the two across it 0.96 each on average. These counts move charge from anions to cations, so they compare only between sites with like neighbours, and to about 0.03 electron. In our tests such counts followed large changes of a gradient, but not always those of about 10%.", "At La, Ag1 and Zn, a coarser mesh of k-points may change the gradient by up to a quarter, or by 0.04 × 10²¹ V/m² where it is small."]}, "run_times": {"this_property": ["r²SCAN single point with electric field gradients, 2 runs (10 atoms): 23 s (768 k-points) and 30 s (1,620 k-points) on 16 vCPUs (AMD EPYC).", "r²SCAN single point (10 atoms, 384 k-points): 42 s on 4 vCPUs (AMD EPYC).", "Together these used 17 vCPU-minutes."]}}